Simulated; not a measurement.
{"formula": "Ba3La7Cr7Ti3O30", "space_group": "P1", "property": "refractive index and optical absorption", "method": {"name": "r²SCAN+U by independent particles, moved to HSE06's gap, without excitons, local fields, phonons or spin–orbit coupling", "program": "dft", "known_error": "We have no test on magnets, and in our tests on 54 other crystals with direct gaps over 1.2 eV, it missed the refractive index measured below the gap by 3% on average."}, "notes": ["In a magnet one shift for all transitions is crude, and those within an ion's own shell, which colour many such crystals, are missing. r²SCAN+U misplaces the f levels of La, so the transitions from or to them are unreliable.", "The onsets share the error of HSE06's gap. In our tests on 44 magnetic insulators of 3d metals, HSE06 missed the measured gap, mostly an edge of absorption, by 0.7 eV on average, and was usually too wide.", "Coordinates of k are in the reciprocal axes of the conventional cell.", "The remaining notes are on the crystal's structure and ground state.", "In our tests on oxides, the gap in r²SCAN with a U missed measured ones by 0.5 eV on average, and was about as often too wide as too narrow.", "r²SCAN+U can choose the wrong magnetic order, or give one to a crystal that really has none."], "caution": "The crystal's structure or ground state is in some doubt; see the notes after the results.", "structure": {"cell": {"a": 5.586, "b": 7.822, "c": 14.61, "alpha": 105.46, "beta": 101.07, "gamma": 90}, "sites": [["Ba", "1a", 0, 0, 0], ["Ba", "1a", -0.0004, 0.5037, 0.9982], ["Ba", "1a", 0.3908, 0.4011, 0.7917], ["La", "1a", 0.2073, 0.7012, 0.3992], ["La", "1a", 0.1917, 0.199, 0.3948], ["La", "1a", 0.3932, 0.895, 0.7951], ["La", "1a", 0.5975, 0.0991, 0.2], ["La", "1a", 0.6023, 0.6045, 0.2025], ["La", "1a", 0.7961, 0.7981, 0.5982], ["La", "1a", 0.7993, 0.3007, 0.5902], ["Cr", "1a", 0.0981, 0.3528, 0.2003], ["Cr", "1a", 0.0984, 0.851, 0.2004], ["Cr", "1a", 0.2958, 0.0477, 0.5939], ["Cr", "1a", 0.2961, 0.5496, 0.5943], ["Cr", "1a", 0.6991, 0.4504, 0.3966], ["Cr", "1a", 0.6996, 0.9501, 0.3977], ["Cr", "1a", 0.8933, 0.6508, 0.794], ["Ti", "1a", 0.4983, 0.7506, 0.9973], ["Ti", "1a", 0.5006, 0.2524, 0.0007], ["Ti", "1a", 0.8939, 0.15, 0.7938], ["O", "1a", 0.0075, 0.4589, 0.4902], ["O", "1a", 0.0669, 0.575, 0.6852], ["O", "1a", 0.0393, 0.6051, 0.2069], ["O", "1a", 0.0719, 0.1139, 0.6879], ["O", "1a", 0.1641, 0.1046, 0.2055], ["O", "1a", 0.1979, 0.2014, 0.8944], ["O", "1a", 0.205, 0.698, 0.8951], ["O", "1a", 0.229, 0.7977, 0.5917], ["O", "1a", 0.3142, 0.7831, 0.1033], ["O", "1a", 0.3652, 0.2968, 0.5908], ["O", "1a", 0.3154, 0.3239, 0.1034], ["O", "1a", 0.3921, 0.4392, 0.3017], ["O", "1a", 0.3963, 0.8657, 0.3006], ["O", "1a", 0.5083, -0.0376, 0.4996], ["O", "1a", 0.4787, 1.0044, 1.003], ["O", "1a", 0.5202, 0.5004, -0.0012], ["O", "1a", 0.5137, 0.5391, 0.5007], ["O", "1a", 0.585, 0.6404, 0.699], ["O", "1a", 0.5888, 0.0623, 0.6985], ["O", "1a", 0.6289, 0.2008, 0.3983], ["O", "1a", 0.6874, 0.1761, 0.8936], ["O", "1a", 0.689, 0.7218, 0.8961], ["O", "1a", 0.7694, 0.6988, 0.3943], ["O", "1a", 0.7886, 0.8178, 0.1019], ["O", "1a", 0.7912, 0.2869, 0.0996], ["O", "1a", 0.8844, 0.3596, 0.2936], ["O", "1a", 0.8654, 0.3921, 0.7901], ["O", "1a", 0.9427, 0.8969, 0.7884], ["O", "1a", 0.89, 0.9379, 0.2961], ["O", "1a", 1.0041, 0.0377, 0.4927]], "relaxed_in": "r²SCAN+U (U = 1 eV on Cr and 1.4 eV on Ti)", "starting_structure": "a calculated one from the Materials Project"}, "values": {"refractive_index_at_long_wavelengths": 2.23, "electronic_permittivity": 4.98, "refractive_index_at_589_nm": 2.3, "refractive_index_at_589_nm_by_polarisation": {"along b": 2.29, "nearly perpendicular to the ab plane": 2.3, "nearly perpendicular to the bc plane": 2.31}, "birefringence_at_long_wavelengths": 0.022, "birefringence_at_589_nm": 0.025, "abbe_number": 24, "onset_of_direct_absorption_at_1_per_μm_eV": 3.53, "onset_above_band_gap_eV": 0.19, "onset_of_direct_absorption_at_10_per_μm_eV": 4.05, "direct_absorption_at_589_nm_per_μm": 0, "efficiency_of_an_ideal_solar_cell_0.5_μm_thick_by_direct_absorption_percent": 1.3}, "ground_state": {"method": "r²SCAN+U", "program": "dft", "energy_above_hull_meV_per_atom": 8, "magnetic_order": "ferrimagnetic", "kind_of_order_is_decided_in_this_method": false}, "notes_on_the_results": {"notes": ["Every transition is moved up by 1.13 eV, which makes the least direct gap 3.37 eV, as in HSE06. The band gap in HSE06 is 3.34 eV, and without phonons nothing is absorbed between the two. The calculated cell is nearly 5 copies of a smaller one, whose bands it folds together, so the least direct gap here may be an indirect gap of that smaller cell.", "The transition across r²SCAN+U's least direct gap, at a point near k = (0.17, 0, −0.06) in this cell's folded zone, is weak: its Kane energy 2|p|²/m is 0.02 eV, as a mean over polarisations. The first transition at that point whose mean Kane energy is 1 eV or more lies 1.96 eV higher.", "Some polarisation reaches 1 per μm at 3.47 eV, and at 3.64 eV all of them do, a spread of 0.17 eV. The first polarisation lies at 15° from c and the last at 4° from b, 90° apart.", "Up to 10 eV, the mean ε₂, smoothed by 0.1 eV, has peaks of 1.2 at 4.1 eV, 5.5 at 6.0 eV, 5.6 at 7.2 eV and 5.9 at 9.7 eV.", "The remaining notes are on the crystal's structure and ground state.", "The crystal's relaxation moved far from the starting structure.", "The magnetic order is undecided, since the lowest states are too close to rank with confidence."]}, "run_times": {"this_property": ["HSE06 single point with band energies (50 atoms, 18 k-points, bands at 9 k-points, spin-polarised): 6.5 min on 32 vCPUs (AMD EPYC).", "r²SCAN+U single point with independent-particle optics (50 atoms, 80 k-points, 40-point k-mesh for the optics, 497 bands, k·p interpolation between the k-points, spin-polarised): 18 min on 16 vCPUs (Intel Xeon).", "r²SCAN+U single point with independent-particle optics (50 atoms, 80 k-points, 1 k-point for the optics, 217 empty bands, spin-polarised): 18 min on 16 vCPUs (Intel Xeon).", "Together these used 13 vCPU-hours."]}}